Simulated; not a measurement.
{"formula": "TaVO4", "space_group": "Cmmm", "property": "effective masses", "method": {"name": "r²SCAN+U without spin–orbit coupling or phonons, as the bare bands' conductivity masses, averaged over each edge's carriers at 300 K", "program": "The DFT code and BoltzTraP2 26.3.1"}, "notes": ["A carrier's mass is the harmonic mean over directions.", "The distance to the next band is the least at one k-point, among the states within 0.1 eV of the edge.", "The masses are averaged over magnetic domains.", "The moments are held in their order, which a real crystal may have lost at 300 K. Another order, even of nearly the same energy, can halve or double a heavy mass.", "These masses can depend strongly on the U, and with the same U two codes differed by a quarter in one of our tests. Real carriers in such a crystal may hop as small polarons, which are left out.", "The remaining notes are on the crystal's structure and ground state.", "In our tests on oxides, the gap in r²SCAN with a U missed measured ones by 0.5 eV on average, and was about as often too wide as too narrow.", "r²SCAN+U can choose the wrong magnetic order, or give one to a crystal that really has none.", "With a U, an order of the d orbitals can distort a crystal far more than it really does."], "caution": "Some of these results are doubtful; see the notes after them.", "structure": {"cell": {"a": 6.534, "b": 6.668, "c": 3.062}, "sites": [["Ta", "2a", 0, 0, 0], ["V", "2c", 0.5, 0, 0.5], ["O", "4g", 0.3003, 0, 0], ["O", "4j", 0, 0.193, 0.5]], "relaxed_in": "r²SCAN+U (U = 1 eV on V)", "starting_structure": "a calculated one from the Materials Project"}, "values": {"electron_mass_mₑ": 0.84, "electron_masses_by_direction_mₑ": {"along b": 0.53, "along c": 0.63, "along a": 8.6}, "electron_density_of_states_mass_mₑ": 1.4, "effective_density_of_conduction_states_at_300_K_per_cm3": 4.1e+19, "distance_to_the_next_conduction_band_of_its_spin_eV": 0.18, "hole_mass_mₑ": 3.1, "hole_masses_by_direction_mₑ": {"along a": 1.9, "along c": 4.3, "along b": 4.8}, "hole_density_of_states_mass_mₑ": 3.0, "effective_density_of_valence_states_at_300_K_per_cm3": 1.3e+20, "distance_to_the_next_valence_band_of_its_spin_eV": 0.26}, "ground_state": {"method": "r²SCAN+U", "program": "dft", "energy_above_hull_meV_per_atom": 39, "magnetic_order": "antiferromagnetic"}, "notes_on_the_results": {"notes": ["The gap of these bands, 1.09 eV, is well under HSE06's, 2.20, but HSE06 can overstate the gaps of such compounds, so either may be the nearer.", "The magnetic cell is twice as large as the crystal's primitive cell. That folds the bands, so the next band can be the same one, brought from another wavevector.", "The remaining notes are on the crystal's structure and ground state.", "The crystal's relaxation began in space group C2/m with 24 atoms in the primitive cell, and ended within 0.03 Å of the higher symmetry of space group Cmmm.", "The crystal lies 39 meV per atom above another structure of this formula, one from the Materials Project in space group I4_1md."], "on_the_method": {"known_error": "We have no test on magnets or on bands as narrow as its holes', whose masses depend strongly on the functional and the U, and whose real carriers often hop as small polarons."}}, "run_times": {"this_property": ["r²SCAN+U single point with band energies, 5 runs (12 atoms, 270 k-points, spin-polarised): from 15 s (bands at 121 k-points) to 28 s (bands at 292 k-points) on 16 vCPUs (AMD EPYC), summing to 1.8 min.", "BoltzTraP2, band interpolation and Boltzmann transport (12 atoms, 10 bands, 629 irreducible k-points): 19 s on 4 vCPUs (AMD EPYC).", "Together these used 30 vCPU-minutes."]}}